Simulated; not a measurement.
{"formula": "Y6Zn2Bi", "space_group": "Immm", "property": "relaxed structure and formation energy", "method": {"name": "r²SCAN", "program": "dft", "known_error": "On alloys and other crystals with few anions or none in our tests, it missed measured formation enthalpies by 0.05 eV per atom and volumes by 1.5% on average. Its competing phases and elements may have used any of our builds. Put on one zero, their energies agreed within 0.13 meV per atom in nine of ten, but about one magnetic run in fifty ended in another state."}, "notes": ["A learned potential took the relaxation's first steps, and DFT finished it. No distortion of lower symmetry was looked for, except any that an order of spins or orbitals brings, so the crystal may be unstable against one.", "The values with spin–orbit coupling rest on a further run, with no atom moved. All the others leave it out.", "The hull is built from a list of measured and predicted phases of these elements, in the same method. Most of those were relaxed by a learned potential and then loosely by DFT, which in a few left the potential's cell as it was.", "In our tests the cohesive energies of 22 transition metals missed by 0.4 eV per atom on average, and a compound carries its elements' errors in proportion.", "Without spin–orbit coupling, which lowers free atoms of Tl, Pb, Bi and Po, the cohesive energy is too high.", "The states at the Fermi level are averaged over about 0.1 eV.", "A label such as Y1 counts that element's sites, in the structure's order.", "The formation energy is relative to hcp Y (ferromagnetic in r²SCAN, unlike the real metal; the moments lower that metal by about 40 meV per Y atom), hcp Zn and rhombohedral Bi.", "Our list of phases has no other structure of this formula, so none was compared."], "structure": {"cell": {"a": 9.42, "b": 9.732, "c": 11.032}, "sites": [["Y", "8l", 0, 0.2967, 0.2244], ["Y", "8m", 0.1936, 0, 0.1817], ["Y", "8n", 0.2927, 0.3114, 0], ["Zn", "4g", 0, 0.1402, 0], ["Zn", "4i", 0, 0, 0.3842], ["Bi", "2b", 0, 0.5, 0.5], ["Bi", "2d", 0.5, 0, 0.5]], "relaxed_in": "r²SCAN", "before_relaxation": {"source": "a calculated one from the Alexandria database", "space_group": "Immm", "cell": {"a": 9.41, "b": 9.714, "c": 11.101}, "sites": [["Y", "8l", 0, 0.2975, 0.2267], ["Y", "8m", 0.1945, 0, 0.1817], ["Y", "8n", 0.2921, 0.3084, 0], ["Zn", "4g", 0, 0.1424, 0], ["Zn", "4i", 0, 0, 0.3837], ["Bi", "2b", 0, 0.5, 0.5], ["Bi", "2d", 0.5, 0, 0.5]]}}, "values": {"formation_energy_eV_per_atom": -0.372, "energy_above_hull_meV_per_atom": 72, "cohesive_energy_eV_per_atom": 3.7, "band_gap_eV": 0.0, "states_at_fermi_level_per_eV_per_atom": 0.62, "unenhanced_sommerfeld_coefficient_mJ_per_K2_per_mol_of_atoms": 1.47, "density_g_per_cm3": 5.73, "volume_Å3_per_atom": 28.09, "magnetic_order": "none", "formation_energy_with_spin_orbit_eV_per_atom": -0.362, "band_gap_with_spin_orbit_eV": 0.0, "states_at_fermi_level_with_spin_orbit_per_eV_per_atom": 0.62, "dimensions_of_bonding": 3, "is_polar": false, "nearest_neighbours_Å": {"Zn–Zn": 2.56, "Y–Zn": 2.88, "Y–Bi": 3.17}, "neighbours": {"Y1": "2 Zn at 2.91 and 3.38 Å, 2 Bi at 3.17 and 3.63 Å and 8 Y at 3.45 to 3.76 Å", "Y2": "3 Zn (1 at 2.88 and 2 at 3.03 Å), 7 Y (2 at 3.45, 3 at 3.65 and 2 at 3.75 Å) and 1 Bi at 3.51 Å", "Y3": "3 Zn (2 at 2.97 and 1 at 3.22 Å), 2 Bi at 3.31 and 3.61 Å and 7 Y at 3.67 to 3.76 Å", "Zn1": "1 Zn at 2.73 Å, 8 Y (2 at 2.91, 4 at 3.03 and 2 at 3.22 Å) and 1 Bi at 3.50 Å", "Zn2": "1 Zn at 2.56 Å and 8 Y (2 at 2.88, 4 at 2.97 and 2 at 3.38 Å)", "Bi1": "12 Y (4 at 3.51, 4 at 3.61 and 4 at 3.63 Å) [icosahedron]", "Bi2": "8 Y (4 at 3.17 and 4 at 3.31 Å) and 2 Zn at 3.50 Å"}, "lowest_mixture_of_other_formulas": [{"formula": "Y2Zn", "space_group": "Pnma", "share_of_atoms": 0.5, "formation_energy_eV_per_atom": -0.273, "structure_is_from": "OQMD"}, {"formula": "Y5ZnBi2", "space_group": "Pnma", "share_of_atoms": 0.444, "formation_energy_eV_per_atom": -0.692, "structure_is_by_analogy": true}, {"formula": "Y", "share_of_atoms": 0.056}], "energy_above_that_mixture_meV_per_atom": 72}, "notes_on_the_results": {"notes": ["No lower state came from starting with parallel or opposed spins. The first, coarse run had moments, which died in the relaxation."]}, "run_times": {"relaxation_and_ground_state": ["The learned potential PET-MAD, first guess at the structure, which DFT may not use (18 atoms): 15 s on 4 vCPUs (AMD EPYC).", "r²SCAN single point, 2 runs (18 atoms): 30 s (72 k-points, light settings) and 2.0 min (3×3×3 k-mesh, spin-polarised) on 4 vCPUs (Intel Xeon).", "r²SCAN single point, 10 runs (18 atoms): from 14 s to 2.3 min (both of those: 72 k-points, spin-polarised, light settings) on 16 vCPUs, summing to 7.2 min.", "r²SCAN relaxation, 2 runs (18 atoms, 96 k-points, spin-polarised, 7 steps): 41 s to 2.0 min each on 16 vCPUs.", "r²SCAN single point with band energies (18 atoms, 96 k-points, bands at 95 k-points): 26 s on 16 vCPUs (AMD EPYC).", "r²SCAN single point with density of states (18 atoms, 45 k-points, 360-point k-mesh for the density of states): 16 s on 16 vCPUs (AMD EPYC).", "r²SCAN+SOC single point with density of states (18 atoms, 45 k-points, 360-point k-mesh for the density of states): 47 s on 16 vCPUs (AMD EPYC).", "Together these used 3.2 vCPU-hours."]}}